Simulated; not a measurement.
{"formula": "NaFe2Mo3O12", "space_group": "P-1", "property": "band gap", "method": {"name": "HSE06, without phonons or spin–orbit coupling", "program": "dft", "known_error": "In our tests on 44 magnetic insulators of 3d metals, HSE06 missed the measured gap, mostly an edge of absorption, by 0.7 eV on average, and was usually too wide."}, "notes": ["Those differ slightly, which adds to the error of any difference between the runs, and can by itself fail a check.", "Whether the gap is direct is judged in the zone of the magnetic cell, which is twice as large as the crystal's primitive cell and folds its bands.", "HSE06 can hold up moments and open a false gap in a compound that is really a metal, as many with one d electron or a mixed valence are.", "The remaining notes are on the crystal's structure and ground state.", "r²SCAN+U can choose the wrong magnetic order, or give one to a crystal that really has none."], "values": {"band_gap_eV": 0.96, "gap_type": "direct", "least_direct_gap_eV": 0.96, "sizes_of_the_largest_moments_within_atomic_spheres_μB": {"Fe": 4.03, "O": 0.11}}, "structure": {"cell": {"a": 6.828, "b": 6.884, "c": 11.704, "alpha": 77.03, "beta": 76.6, "gamma": 88.94}, "sites": [["Na", "2i", 0.1849, 0.11, 0.3705], ["Fe", "2i", 0.3088, 0.7947, 0.9069], ["Fe", "2i", 0.3198, 0.1873, 0.6889], ["Mo", "2i", 0.2041, 0.7052, 0.2422], ["Mo", "2i", 0.2492, 0.255, 0.9998], ["Mo", "2i", 0.3451, 0.7473, 0.6035], ["O", "2i", 0.0074, 0.7504, 0.9289], ["O", "2i", 0.0191, 0.1659, 0.7137], ["O", "2i", 0.1499, 0.842, 0.5385], ["O", "2i", 0.1723, 0.4505, 0.2922], ["O", "2i", 0.2835, 0.7612, 0.0797], ["O", "2i", 0.2768, 0.0962, 0.895], ["O", "2i", 0.3054, 0.4914, 0.66], ["O", "2i", 0.3297, 0.4993, 0.9196], ["O", "2i", 0.3505, 0.8638, 0.7305], ["O", "2i", 0.3871, 0.7959, 0.3035], ["O", "2i", 0.3862, 0.1755, 0.1122], ["O", "2i", 0.4184, 0.2024, 0.5012]], "relaxed_in": "r²SCAN+U (U = 2.5 eV on Fe and 2.7 eV on Mo)", "starting_structure": "a measured one from the Crystallography Open Database"}, "ground_state": {"method": "r²SCAN+U", "program": "dft", "energy_above_hull_meV_per_atom": 9, "band_gap_eV": 0.54, "magnetic_order": "antiferromagnetic"}, "run_times": {"this_property": ["HSE06 single point with band energies (72 atoms, 9 k-points, bands at 1 k-point, spin-polarised): 3.0 min on 32 vCPUs (AMD EPYC).", "PBEsol+U single point, 2 runs (72 atoms, 9 k-points, spin-polarised): 46 s to 1.8 min each on 4 vCPUs (Intel Xeon).", "PBEsol+U search for the lowest filling of the orbitals (72 atoms, 9 k-points, spin-polarised, light settings): 4.7 min on 16 vCPUs (AMD EPYC).", "HSE06 single point with band energies (72 atoms, 9 k-points, bands at 1 k-point, spin-polarised): 52 min on 32 vCPUs (AMD EPYC).", "Together these used 31 vCPU-hours."]}}